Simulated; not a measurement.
{"film": "amorphous InGaZnO₄ of low density (5.24 g/cm³)", "defect": "one added H", "method": "Plane-wave PAW DFT in VASP 6.6.1, with the potentials In_d, Ga_d_GW, Zn, O and H, at 450 eV, in a periodic amorphous cell of about 72 metal atoms, made self-consistent at the one k-point (¼, ¼, ¼). Each run begins with a rough one in PBEsol, which in a charged cell gives a BRMIX warning, as it starts from neutral atoms. Every run is a single point at a structure that r²SCAN relaxed in our DFT code, in a cell that a learned potential had quenched. A defect's structure is a minimum from a search about one site. It needn't be the lowest there, nor its charge the stable one. The cell has one defect for about 100 O, and a uniform background cancels any charge. Its O are matched to the perfect film's by the least movement, which also names any vacant site, and a distance from the defect is from the nearest of that site and its H. r²SCAN and LAK are meta-GGAs, and HSE06 is a screened hybrid. A shift is a core electron's binding energy, as XPS sees it, less its element's mean in the perfect cell. An initial-state shift has no hole, and is that of the depth of r²SCAN's 1s level, for the metals too. A shift with the hole comes from the cost in total energy of taking an electron from one atom's O 1s, In 3d, Ga 2p or Zn 2p shell and out of the cell, while the valence electrons relax, without spin, and the atoms and the other core electrons are held. That cost less the 1s level's depth is set against its mean over eight O, or two atoms of that metal, drawn at random from the perfect cell, and the difference is added to the initial-state shift. A defect's cell is aligned with the perfect one on the levels of the half of the atoms that lie furthest from the defect. The atoms described are any hydroxyl's O, the nearest metal to any H on metal and, where electrons are trapped, the nearby metal or pair of metals whose spheres gain most s electrons in r²SCAN. Beside an H, those must also match the metals that hold the electrons in our DFT code. If that leaves no O or no metal, the most changed one is added, which is that within 4 Å whose 1s level the defect moves most, up or down. In, Ga and Zn count as bonded to O within 2.65, 2.35 and 2.5 Å, and to H within 2.45, 2.2 and 2.25, and H to O within 1.3.", "film's_making": "The film is modelled by 8 cubic, periodic and stoichiometric cells of 168 atoms, with no surface and no hydrogen of their own. A learned potential cooled each from a melt, at 10 K/ps from 1,900 to 700 K, in a swollen box that it then released, which left it less dense, with wider voids. r²SCAN relaxed the cells to zero pressure, though a cube keeps a shear stress of about 1 GPa, and aged them: it put a vacancy (neutral, and +2) or a proton at each O, or a hydride beside each metal atom, relaxed, undid that and relaxed again, and kept any form that was over 0.04 eV lower with no O–O or metal–metal bond. A wider search can still find lower ones. A sputtered or ALD film isn't made so, and its structure may differ.", "known_errors": "An initial-state shift can have the wrong sign beside a defect: in our first 450 or so defects, r²SCAN's hole added 0.4 to 1.0 eV at a hydroxyl, and took 0.3 to 1.0 eV from a metal with trapped electrons, 0.2 ± 0.1 from a hydride's metal and 0.1 ± 0.2 from an O beside a vacancy. Beside a charged defect that was alone, with no free carriers, the shifts would be roughly 0.2 eV higher for each positive charge and lower for each negative one, which can be 100% of them, and that isn't added. The few drawn atoms leave the zero of the shifts with a hole unsure by about 0.04 eV, or 8% of a shift of 0.5 eV. In five defects' cells, a cutoff of 600 eV or four k-points moved r²SCAN's shifts by at most 0.01 eV, or 2% of their mean size. Between gases, such shifts were within about 5% of those of PySCF with all electrons, though each metal had only two or three gases. No larger cell was tried, and no second code has repeated a film.", "lab_check": "Against hydroxyls' measured O 1s shifts in eight crystalline hydroxides and oxyhydroxides, r²SCAN's were 14% (0.16 eV) off on average, mostly too small, which passes our bar of 25%. LAK's and HSE06's were 12% off. In amorphous InGaZnO₄, ZnGa₂O₄ and ZnAl₂O₄, seven separations of O 1s from a metal's line, less the same in that metal's own oxide, were 92% (0.23 eV) off in r²SCAN, which misses that bar, though the sources themselves scatter by 0.1 to 0.3 eV. The shifts of metal–metal bonds in GaSe and InSe had the right sign and were 33% too small, but are too few for a test. No shift at a vacancy or a hydride was checked.", "series": "XPS shifts: added H atoms in amorphous InGaZnO₄ of low density (5.24 g/cm³)", "cell": {"name": "cell 6, site 159", "atoms_with_no_defect": "In24 Ga24 Zn24 O96", "side_Å": 13.49, "film's_density_g/cm³": 5.24}, "charge": "−1", "hydrogen_is": "a hydroxyl", "atoms_within_4_Å_of_the_defect_or_described_below,_by_their_numbers_in_this_cell,_xyz_in_Å": "H 168: 0.00 0.00 0.00; O 149: 0.02 0.97 0.26; O 159: 0.43 -1.53 -0.40; Ga 43: -1.57 1.93 -0.54; In 5: 1.62 1.77 -0.98; In 19: 2.36 -1.48 0.63; Ga 46: -0.90 -2.73 0.02; O 115: 2.61 -0.20 -1.20; In 17: 1.43 0.65 2.50; O 160: -0.28 2.38 -1.87; In 9: 1.33 -1.80 -2.37; O 76: -1.53 -2.35 1.70; O 146: -0.49 0.41 3.25; O 135: -2.44 1.87 1.24; O 152: 1.50 -1.60 2.54; O 163: -2.97 1.01 -1.24; O 119: 0.02 -0.62 -3.42; O 154: -2.01 -2.87 -1.42; In 22: -0.45 -1.63 3.58; In 21: -3.92 0.38 0.56; Zn 54: 3.40 2.15 1.54", "about_this_form": ["Its H is bonded as at charge +1, and metals nearby trap the two further electrons. Except in Ga-rich films with no In, such forms nearly always lie over their site's form at +1 in HSE06, even with the Fermi level at the conduction edge.", "The film doesn't go back once this defect is undone, so its changes include a lasting rearrangement."], "atoms": [{"line": "O 1s of atom 149", "is": "a hydroxyl's O", "neighbours_(and_how_many_O_each_metal_has)": "Ga at 2.02 Å (5 O), In at 2.18 Å (5 O); H at 1.002 Å", "from_the_defect_Å": 1.0, "in_the_perfect_film": "Zn at 2.03 Å (4 O), In at 2.04 Å (5 O), In at 2.17 Å (5 O), In at 2.29 Å (6 O)", "moved_from_there_Å": 2.24, "initial-state_shift_in_r²SCAN_eV": 0.43, "of_which_the_change_from_the_perfect_film_eV": -0.03, "shift_with_the_hole_eV": {"r²SCAN": 0.69, "LAK": 0.82, "HSE06": 0.69}}, {"line": "In 3d of atom 17", "is": "a metal with a share of the trapped electrons", "neighbours": "O at 2.08, 2.21 and 2.25 Å; nearest metal Zn at 2.66 Å", "from_the_defect_Å": 2.96, "in_the_perfect_film": "O at 2.03, 2.04, 2.08, 2.18 and 2.47 Å; nearest metal Ga at 2.85 Å", "moved_from_there_Å": 0.45, "s_electrons_gained_in_r²SCAN": 0.16, "initial-state_shift_in_r²SCAN_eV": 0.37, "of_which_the_change_from_the_perfect_film_eV": 0.03, "shift_with_the_hole_eV": {"r²SCAN": -0.22, "LAK": -0.18, "HSE06": -0.27}}, {"line": "Zn 2p of atom 54", "is": "a metal with a share of the trapped electrons", "neighbours": "O at 1.98, 1.99 and 2.02 Å; nearest metal In at 2.66 Å", "from_the_defect_Å": 4.3, "in_the_perfect_film": "O at 1.95, 1.98, 2.00 and 2.03 Å; nearest metal Zn at 2.98 Å", "moved_from_there_Å": 0.26, "s_electrons_gained_in_r²SCAN": 0.05, "initial-state_shift_in_r²SCAN_eV": 0.72, "of_which_the_change_from_the_perfect_film_eV": 0.5, "shift_with_the_hole_eV": {"r²SCAN": 0.05, "LAK": 0.01, "HSE06": 0.01}}], "other_atoms_within_4_Å": {"columns": "the atom (and its neighbours), its distance from the defect in Å, its initial-state shift in r²SCAN, and the change in that from the perfect film, in eV", "rows": ["O 159 (In2Ga) 1.64 -0.07 0.44", "Ga 43 (5 O, was 4 O) 2.54 0.15 -0.28", "In 5 (5 O) 2.60 0.43 0.15", "In 19 (5 O, was 6 O) 2.85 0.23 0.45", "Ga 46 (4 O) 2.87 0.01 0.20", "O 115 (In3Ga) 2.88 0.43 0.31", "O 160 (In2GaZn) 3.04 -0.12 -0.65", "In 9 (5 O) 3.26 0.18 0.27", "O 76 (InGa2) 3.28 0.43 0.03", "O 146 (In3) 3.31 -0.22 -0.35", "O 135 (In2GaZn) 3.32 0.09 -0.39", "O 152 (In4) 3.36 0.00 0.00", "O 163 (InGaZn, was InGaZn2) 3.37 -0.55 -0.40", "O 119 (In2Ga) 3.48 -0.39 0.03", "O 154 (Ga2Zn) 3.78 0.08 0.15", "In 22 (6 O) 3.96 -0.05 -0.06", "In 21 (5 O) 3.97 -0.18 -0.14"]}, "initial-state_shifts_in_r²SCAN_of_the_cell's_95_O_other_than_a_hydroxyl's": {"mean_change_from_the_perfect_film_of_the_10_within_4_Å_eV": -0.08, "greatest_eV": {"here": 1.06, "at_the_same_sites_in_the_perfect_film": 1.04}, "number_over_+0.8_eV": {"here": 2, "at_the_same_sites_in_the_perfect_film": 4}}, "rough_addition_to_the_shifts_beside_the_defect_if_it_were_alone,_with_no_background_or_free_carriers,_as_a_point_charge_in_the_film's_calculated_static_permittivity_eV": -0.26, "mean_seconds_for_one_hole_on_16_vCPUs,_with_the_last_two_starting_from_r²SCAN's_orbitals": {"the start in PBEsol": 243, "r²SCAN": 468, "LAK": 552, "HSE06": 2825}, "run_times": ["r²SCAN ground state, with core levels and field gradients, in VASP, 2 runs (168 to 169 atoms): 827 to 1,394 s each on 16 vCPUs (AMD EPYC, Intel Xeon).", "single points with a core hole in r²SCAN, then LAK, then HSE06, in VASP, 3 runs (169 atoms): 3,732 to 4,721 s each on 16 vCPUs (AMD EPYC).", "LAK ground state, with core levels and field gradients, in VASP (169 atoms): 1,583 s on 16 vCPUs (AMD EPYC).", "HSE06 ground state, with core levels and field gradients, in VASP (169 atoms): 2,566 s on 16 vCPUs (Intel Xeon)."]}